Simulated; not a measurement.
{"formula": "NaO2", "space_group": "Pnnm", "property": "phonon spectrum", "method": {"name": "harmonic phonons by finite displacements in r²SCAN", "program": "The DFT code for the forces and phonopy 4.13 for the interpolation, with our own scripts for the force constants and sums", "known_error": "In our tests of r²SCAN on magnetic insulators, mostly with a U, the highest optical frequency at Γ, without any longitudinal shift, was typically 1% from the measured one and at worst 35% (17 crystals), and the entropy, which lacks the spins' part, up to 22% too low (4)."}, "notes": ["The force constants are from frozen waves at 8 distinct wavevectors, on a superlattice that is at least 6 Å across.", "Its magnetic state has less symmetry than its space group, as has any distortion that comes with it, which can split modes, and where it makes two kinds of one named point, the softer is listed.", "On a superlattice under 10 Å across the displacements may be off by 5% or more, since it has few of the long waves on which they rest.", "The sums over the modes are given whether or not the crystal survives to each temperature, and leave out anharmonicity, thermal expansion and the spins' part.", "An instability between the calculated wavevectors could be missed, as could a weak one to a uniform strain.", "The Debye temperature is that of a Debye spectrum with the same mean frequency, and can lie far from the usual one, which rests on the sound waves.", "The dispersion's lines are in the reciprocal axes of the conventional cell, and run from Γ up to the wave that doubles the primitive cell. A point with * is interpolated, which is least sure for the lowest branches, and can make a real mode imaginary. On a superlattice under 10 Å across, a low mode with * can be off by half or more, as one was in our test of HfVGe. The moments make some equivalent directions unlike. Each line is only one of those, and its indices don't say which. Without the LO–TO splitting, its longitudinal modes may be too low at ζ = 0, and any interpolated point is less sure.", "Wavevectors q are in the reciprocal axes of the conventional cell.", "The remaining notes are on the crystal's structure and ground state.", "Where the moments lie on non-metals, the gap in r²SCAN can be far narrower than a hybrid functional's.", "r²SCAN can choose the wrong magnetic order, or give one to a crystal that really has none."], "caution": "Some of these results are doubtful; see the notes after them.", "structure": {"cell": {"a": 4.344, "b": 5.534, "c": 3.285}, "sites": [["Na", "2a", 0, 0, 0], ["O", "4g", 0.1119, 0.4177, 0]], "relaxed_in": "r²SCAN", "starting_structure": "a measured one from the Crystallography Open Database"}, "values": {"has_imaginary_modes": false, "highest_frequency_cm-1": 1233, "optical_frequencies_at_gamma_cm-1": [77, 115, 154, 172, 177, 208, 215, 218, 224, 233, 239, 275, 275, 1209, 1233], "frequencies_at_zone_boundary_cm-1": {"q = (0, 1/2, 0)": [45, 45, 82, 82, 152, 152, 174, 174, 189, 189, 211, 211, 247, 247, 302, 302, 1221, 1221], "q = (0, 0, 1/2)": [72, 72, 110, 110, 159, 159, 170, 170, 209, 209, 222, 222, 267, 267, 275, 275, 1201, 1201], "q = (1/2, 0, 1/2)": [82, 82, 87, 88, 175, 176, 185, 187, 226, 226, 232, 232, 233, 235, 275, 276, 1196, 1206], "q = (1/2, 1/2, 0)": [83, 83, 98, 98, 145, 145, 148, 148, 220, 220, 232, 232, 259, 259, 287, 287, 1221, 1221], "q = (1/2, 0, 0)": [92, 92, 103, 103, 144, 144, 170, 170, 194, 194, 220, 220, 272, 272, 283, 283, 1220, 1220], "q = (0, 1/2, 1/2)": [101, 101, 117, 117, 141, 141, 175, 175, 220, 220, 221, 221, 236, 236, 285, 285, 1201, 1201], "q = (1/2, 1/2, 1/2)": [113, 113, 142, 142, 147, 147, 171, 171, 202, 202, 226, 226, 251, 251, 280, 280, 1201, 1201]}, "dispersion_cm-1": {"(ζ, 0, 0)": {"ζ = 0": [0, 0, 0, 77, 115, 153, 172, 177, 208, 215, 218, 224, 233, 239, 275, 275, 1209, 1233], "ζ = 1/8*": [27, 28, 53, 79, 126, 151, 167, 173, 210, 213, 217, 220, 242, 246, 275, 275, 1210, 1232], "ζ = 1/4*": [53, 55, 85, 100, 143, 148, 158, 163, 205, 214, 215, 219, 257, 260, 276, 277, 1212, 1229], "ζ = 3/8*": [78, 79, 92, 123, 143, 148, 151, 170, 194, 206, 218, 220, 269, 269, 279, 281, 1216, 1225], "ζ = 1/2": [92, 92, 103, 103, 144, 144, 170, 170, 194, 194, 220, 220, 272, 272, 283, 283, 1220, 1220]}, "(0, ζ, 0)": {"ζ = 0": [0, 0, 0, 77, 115, 153, 172, 177, 208, 215, 218, 224, 233, 239, 275, 275, 1209, 1233], "ζ = 1/8*": [10, 22, 46, 74, 113, 154, 172, 177, 208, 213, 214, 215, 240, 245, 276, 279, 1210, 1232], "ζ = 1/4*": [21, 43, 68, 88, 108, 157, 172, 176, 201, 206, 209, 214, 243, 253, 284, 289, 1213, 1229], "ζ = 3/8*": [33, 57, 63, 96, 126, 161, 173, 175, 191, 197, 210, 213, 245, 251, 296, 299, 1216, 1225], "ζ = 1/2": [45, 45, 82, 82, 152, 152, 174, 174, 189, 189, 211, 211, 247, 247, 302, 302, 1221, 1221]}, "(0, 0, ζ)": {"ζ = 0": [0, 0, 0, 77, 115, 153, 172, 177, 208, 215, 218, 224, 233, 239, 275, 275, 1209, 1233], "ζ = 1/8*": [14, 34, 55, 103, 115, 147, 169, 177, 211, 212, 219, 224, 239, 244, 274, 274, 1207, 1229], "ζ = 1/4*": [30, 64, 104, 111, 131, 150, 164, 174, 202, 212, 221, 227, 251, 259, 271, 271, 1203, 1219], "ζ = 3/8*": [50, 82, 110, 113, 143, 160, 164, 184, 196, 212, 223, 226, 265, 268, 268, 273, 1200, 1209], "ζ = 1/2": [72, 72, 110, 110, 159, 159, 170, 170, 209, 209, 222, 222, 267, 267, 275, 275, 1201, 1201]}}, "density_of_states": {"bin_width_cm-1": 100, "percent_of_modes": [14, 34, 41, 0, 0, 0, 0, 0, 0, 0, 0, 1, 10]}, "mean_frequency_cm-1": 298, "mean_frequency_by_element_cm-1": {"Na": 188, "O": 352}, "debye_temperature_of_the_mean_frequency_K": 571, "widest_gap_cm-1": 894, "branch_groups": [{"branches": 16, "range_cm-1": [0, 302], "kinetic_energy_percent": {"O": 63, "Na": 37}}, {"branches": 2, "range_cm-1": [1196, 1233], "kinetic_energy_percent": {"O": 100}}], "zero_point_energy_meV_per_atom": 55.4, "vibrational_free_energy_meV_per_atom": {"50 K": 55, "100 K": 52, "200 K": 38, "298 K": 13, "600 K": -100, "1000 K": -305}, "vibrational_entropy_J_per_K_mol_atoms": {"50 K": 2.2, "100 K": 8.3, "200 K": 19.6, "298 K": 27.6, "600 K": 43.1, "1000 K": 55.2}, "isochoric_heat_capacity_J_per_K_mol_atoms": {"50 K": 5.0, "100 K": 12.9, "200 K": 19.0, "298 K": 20.9, "600 K": 23.2, "1000 K": 24.2}, "isochoric_specific_heat_at_298_K_J_per_g_K": 1.14, "mean_on_site_force_constant_N_per_m": {"Na": 55, "O": 259}, "rms_displacement_along_one_axis_at_298_K_Å": {"Na": 0.147, "O": 0.154}, "rms_displacement_along_one_axis_at_0_K_Å": {"Na": 0.07, "O": 0.077}, "rms_displacement_by_axis_at_298_K_Å": {"Na": {"a": 0.145, "b": 0.15, "c": 0.147}, "O": {"a": 0.134, "b": 0.152, "c": 0.173}}}, "measured": ["Measured on NaO2 (Fm-3m): heat capacity 72.1 J/(mol K) (298 K).", "Measured on NaO2 (Fm-3m): heat capacity 72.13 J/(mol K), or 24.04 J/(K·mol of atoms) (298 K).", "Measured: highest zone-centre phonon 1163 cm⁻¹ (Raman scattering).", "Measured: highest zone-centre phonon 1161 cm⁻¹ (Raman).", "Measured on NaO2 (cubic, Fm-3m): standard entropy 115.9 J/(mol K) (298 K).", "Measured on NaO2 (cubic, Fm-3m): standard entropy 115.9 J/(mol K), or 38.63 J/(K·mol of atoms) (298 K)."], "ground_state": {"method": "r²SCAN", "program": "dft", "energy_above_hull_meV_per_atom": 0, "magnetic_order": "antiferromagnetic"}, "notes_on_the_results": {"notes": ["No Born charges could be had, so the LO–TO splitting is left out near Γ, and the top of each band of modes may be too low. So may the highest frequency, and any gap between the bands may be too wide or not be real.", "The zone's boundary is listed only where a wave doubles the cell. The softest mode there has 55% of its kinetic energy on O and 45% on Na, and moves the atoms mostly along c.", "The forces are those of its calculated antiferromagnetic order at 0 K."]}, "run_times": {"this_property": ["r²SCAN single point, 53 runs (spin-polarised): from 12 s (12 atoms, 320 k-points) to 50 s (24 atoms, 160 k-points) on 16 vCPUs (AMD EPYC), summing to 29 min.", "PBEsol single point (12 atoms, 60 k-points, spin-polarised): 9 s on 4 vCPUs (AMD EPYC).", "PBEsol relaxation, 2 runs (12 atoms, spin-polarised): 7 s (240 k-points, 2 steps) and 13 s (126 k-points, 8 steps) on 16 vCPUs (AMD EPYC).", "PBEsol single point with band energies, 2 runs (12 atoms, 240 k-points, spin-polarised): 8 s (bands at 40 k-points) and 15 s (bands at 226 k-points) on 16 vCPUs (AMD EPYC).", "phonopy, phonon spectrum and thermal properties from given force constants (6 atoms): 2 s on 4 vCPUs (AMD EPYC).", "phonopy, phonon density of states from given force constants (6 atoms): 2 s on 4 vCPUs (AMD EPYC).", "phonopy, phonon dispersion from given force constants (6 atoms): 1 s on 4 vCPUs (AMD EPYC).", "Together these used 8.0 vCPU-hours."]}}